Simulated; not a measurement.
{"formula": "ScZr2Si2", "space_group": "P4/mbm", "property": "a calculation that gave no result", "of": {"calculation": "magnetocrystalline anisotropy", "settings": {"functional": "r2SCAN", "self-consistent": false}}, "method": {"name": "magnetocrystalline anisotropy, for the crystal as relaxed in r²SCAN", "program": "dft"}, "caution": "The crystal's structure or ground state is in some doubt; see the notes after the results.", "structure": {"cell": {"a": 7.08, "c": 3.751}, "sites": [["Sc", "2a", 0, 0, 0], ["Zr", "4h", 0.1708, 0.6708, 0.5], ["Si", "4g", 0.3765, 0.8765, 0]], "relaxed_in": "r²SCAN", "starting_structure": "a calculated one from the Alexandria database"}, "ground_state": {"method": "r²SCAN", "program": "dft", "energy_above_hull_meV_per_atom": 21, "magnetic_order": "ferromagnetic", "kind_of_order_is_decided_in_this_method": false}, "notes_on_the_results": {"notes": ["The anisotropy is not settled, since the spins' response to spin–orbit coupling could not be solved.", "The remaining notes are on the crystal's structure and ground state.", "The magnetic order is undecided, since a rougher run with opposed spins, which are slight within the atomic spheres, ended near or below parallel spins and wasn't followed up. DFT often gives a metal weak moments that the real one lacks, so this one's may not be real."]}, "run_times": {"this_calculation": ["r²SCAN single point with force-theorem magnetic anisotropy, stopped by an error (10 atoms, 250 k-points, spin-polarised): 26 s on 16 vCPUs (AMD EPYC)."]}}